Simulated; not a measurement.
{"molecule": "Mo(NtBu)(OH)2", "what": "How (tert-butylimido)dihydroxomolybdenum ionises, takes up an electron and breaks into ions, in the gas", "formula": "C4H11MoNO2", "ligands": {"NtBu": "tert-butylimido", "OH": "hydroxo"}, "about": "Each species is calculated as one molecule in vacuum, in its lowest form found. Molecules are chosen to fill series, and some have never been made.", "series": ["The ions of M(NtBu)(OH)2, in the gas", "The ions of Mo(NtBu)X2, in the gas", "The ions of Mo(NtBu)ₙ(OH)2, in the gas", "The ions of Mo(NtBu)(OH)ₙ, in the gas", "Ions by the loss of NtBu from M(NtBu)(OH)2, in the gas", "Ions by the loss of NtBu from Mo(NtBu)X2, in the gas", "Ions by the loss of NtBu from Mo(NtBu)(OH)ₙ, in the gas", "Ions by the loss of OH from M(NtBu)(OH)2, in the gas", "Ions by the loss of X from Mo(NtBu)X2, in the gas", "Ions by the loss of OH from Mo(NtBu)ₙ(OH)2, in the gas"], "method": {"program": "PySCF 2.15.1, with density fitting. Our own code converges most of its orbitals, by direct minimisation, moves the atoms, and does some of its sums in a faster order.", "structures": "Relaxed in ωB97X-D3(BJ) and def2-TZVP (def2-SVP on C and H past 12 atoms), with core potentials beyond Kr, and with diffuse s and p functions for an anion. Differences of its forces gave the harmonic vibrations. Hirshfeld's charges and spins rest on spherical, spin-restricted Hartree–Fock atoms in their ground configurations, with fractional fillings.", "search": "A neutral's shapes, conformers and spins were searched with the learned potential OrbMol-v2, and then with DFT. Each ion was relaxed in its likely spins, first in def2-SVP, from the neutral's structure, from forms that the potential proposed and, with up to 8 atoms, from stretched and bent ones. It's the lowest form that any start reached, even if its bonds changed. Other isomers weren't searched for, and may lie lower.", "energies": "Differences of single points on those structures, with all electrons and scalar relativity (X2C), in x2c-TZVPPall with diffuse s, p and d functions (on H, x2c-TZVPall with a diffuse s). Each electronic state is the lowest found in ωB97X-D3(BJ), and the other methods start from it. Open shells are unrestricted, and so is a singlet where that was found to lower it. The main method is ωB97M-V, whose VV10 term is added after convergence, and B2GP-PLYP is a double hybrid. Each species has the spin that is lowest in ωB97M-V, unless all three other functionals put another lower. PBE0, and r²SCAN more so, tend to spread a hole or an extra electron too widely, which makes such ions too stable. An anion counts only if it holds its electron, in ωB97M-V and at its own structure, since the energy of one that doesn't depends on the basis.", "shared_terms": "Every method's value includes the same spin–orbit shift, from two-component X2C with Boettger's screening, in a split-valence basis, with 30% exact and 70% non-collinear Slater exchange, whose spin part is scaled where a transition metal's spin would otherwise change. In tests that scaling itself lowered a state by up to 0.14 eV (2% of an ionisation energy), and which states had it isn't recorded. The shift can also miss much of a degenerate level's lowering, which matters most in small radicals of heavy metals. Adiabatic values and thresholds are for 0 K, with the same unscaled zero-point energies. Vertical ones have none. An affinity is positive where the anion lies below the neutral.", "neutrals_whose_search_was_refined_in_PBE0-D3(BJ)_in_dft": ["OH"]}, "checks_against_measurements": ["On 24 measured vertical ionisation energies of transition metals' compounds (d⁰ and d¹⁰ halides and oxides, metallocenes and two carbonyls), ωB97M-V is off by a mean of 0.22 eV (2.3%), which passes the limit of 5% that was set beforehand, as do its trends. It had no case like this one, so this counts as unchecked.", "On 23 measured adiabatic ionisation energies of transition metals' compounds (small oxides, carbonyls, Cp compounds and three monofluorides), ωB97M-V is off by a mean of 0.22 eV (2.9%), which passes the limit of 5% that was set beforehand, as do its trends. It had no case like this one, so this counts as unchecked.", "On 36 measured adiabatic electron affinities of transition metals' compounds (mostly oxides and carbonyls, with only two halides), ωB97M-V is off by a mean of 0.20 eV (9.8%), which passes the limit of 12% that was set beforehand, as do its trends. It had no case like this one, so this counts as unchecked.", "On 14 measured vertical detachment energies (two thirds of them of metal halides' closed-shell anions), ωB97M-V is off by a mean of 0.13 eV (2.7%), but that is too few to judge. It gave no value for 1 more. Its mean signed error is -2.0%, and its largest is 0.22 eV. Its differences between related molecules are 17% off, and 5 of the 5 that are clearly not zero have the right sign. The other methods' mean errors are PBE0-D3(BJ) 11.1% on 14, r²SCAN-D4 15.0% on 14, B2GP-PLYP-D3(BJ) 5.4% on 14, CCSD(T) 1.2% on 14.", "On 16 measured thresholds of dissociative ionisation (of halomethanes, three hydrides and three carbonyls), ωB97M-V is off by a mean of 0.25 eV (2.1%), which passes the limit of 3% that was set beforehand, as do its trends. It had no case like this one, so this counts as unchecked.", "Vertical affinities and the other thresholds have no check of their own."], "check_of_the_search": "120 of these molecules, of up to 25 atoms, were drawn at random and calculated again from other starts, with twice the search. Of 63 main-group ones, 59 kept their ionisation energies and adiabatic affinity within 0.05 eV (about 0.5% of an ionisation energy), and in 1 a value changed by over 0.2 eV or only one search found the ion. Of 57 with a transition metal, 54 kept their ionisation energies and adiabatic affinity within 0.05 eV (about 0.5% of an ionisation energy), and in none a value changed by over 0.2 eV or only one search found the ion.", "check_in_a_second_code": "Psi4 1.11 repeated ωB97M-V's single points for 56 small molecules drawn at random, from its own first guess and with no search for the electronic state. Of 99 adiabatic ionisation energies and affinities, 88 agree within 0.02 eV (about 0.2% of an ionisation energy, or 1% of an affinity), and 9 differ by over 0.1 eV. In 8 of those Psi4's total energies are the higher, as they would be if it stopped in a higher state. The median difference is 0.3 meV. ", "doubts": ["Some of these results are doubtful; see the notes after them."], "ionisation": {"vertical_ionisation_energy": {"eV": {"ωB97M-V": 6.93, "PBE0-D3(BJ)": 6.68, "r²SCAN-D4": 6.54, "B2GP-PLYP-D3(BJ)": 6.85}, "agreement": "They agree on its sign, and span 0.39 eV (6% of ωB97M-V's).", "of_which_eV": {"spin–orbit": 0.01}}, "adiabatic_ionisation_energy": {"eV": {"ωB97M-V": 6.8, "PBE0-D3(BJ)": 6.54, "r²SCAN-D4": 6.43, "B2GP-PLYP-D3(BJ)": 6.64}, "agreement": "They agree on its sign, and span 0.37 eV (5% of ωB97M-V's).", "of_which_eV": {"zero-point": 0.03, "spin–orbit": 0.01}}, "the_ion's_relaxation_from_the_neutral's_structure_in_ωB97M-V_eV": -0.16, "the_orbital_that_is_emptied_in_ωB97M-V": {"percent_on": {"Mo 4d": 70, "Mo 5s": 22}, "rms_radius_Å": 1.4, "without_that_electron_it_is_a": "doublet"}}, "attachment": {"vertical_electron_affinity": {"eV": {"ωB97M-V": 0.23, "PBE0-D3(BJ)": 0.25, "r²SCAN-D4": 0.16, "B2GP-PLYP-D3(BJ)": 0.17}, "agreement": "They agree on its sign, and span 0.09 eV (39% of ωB97M-V's).", "of_which_eV": {"spin–orbit": -0.01}}, "adiabatic_electron_affinity": {"eV": {"ωB97M-V": 0.92, "PBE0-D3(BJ)": 0.93, "r²SCAN-D4": 0.92, "B2GP-PLYP-D3(BJ)": 0.85}, "agreement": "They agree on its sign, and span 0.08 eV (9% of ωB97M-V's).", "of_which_eV": {"zero-point": 0.06, "spin–orbit": -0.01}}, "anion's_vertical_detachment_energy": {"eV": {"ωB97M-V": 1.14, "PBE0-D3(BJ)": 0.95, "r²SCAN-D4": 0.96, "B2GP-PLYP-D3(BJ)": 1.24}, "agreement": "They agree on its sign, and span 0.29 eV (25% of ωB97M-V's).", "of_which_eV": {"spin–orbit": 0.0}}, "the_ion's_relaxation_from_the_neutral's_structure_in_ωB97M-V_eV": -0.64, "the_extra_electron's_orbital_in_the_relaxed_anion_in_ωB97M-V": {"percent_on": {"Mo 4d": 60, "Mo 5s": 35}, "rms_radius_Å": 1.8, "without_that_electron_it_is_a": "triplet"}}, "breaking": {"a_threshold_is": "The least energy that an electron has to bring, for two parts at rest in their lowest forms. An ion can appear later than that, since no barrier or rate of breaking is calculated, and attachment happens only at the molecule's resonances, which aren't calculated either. A negative threshold means that the step gives out energy. To break a bond into neutrals or an ion pair, an electron usually has to excite the molecule first, which can take several eV more than the energy given. Only the breaks that are listed were calculated, and another, such as one within a ligand or the loss of H2 or HX, may need less.", "breaks": [{"parts": [{"species": "Mo(OH)2", "name": "dihydroxomolybdenum", "spins": {"Mo(OH)2": "quintet", "Mo(OH)2⁺": "quartet", "Mo(OH)2⁻": "quartet"}, "in_ωB97M-V_eV": {"adiabatic ionisation energy": 7.06, "adiabatic electron affinity": 0.84}}, {"species": "NtBu", "name": "tert-butylnitrene", "spins": {"NtBu": "triplet", "NtBu⁺": "doublet", "NtBu⁻": "doublet"}, "in_ωB97M-V_eV": {"adiabatic ionisation energy, to NtBu⁺ (rearranged)": 6.0, "adiabatic electron affinity": 0.28}, "notes": ["NtBu⁺ has 1 stretched or broken C–C bond (2.60 Å) and 1 new C–N contact at a bonding distance (1.42 Å)."]}], "thresholds": [{"bond dissociation energy at 0 K": "Mo(NtBu)(OH)2 → Mo(OH)2 + NtBu", "eV": {"ωB97M-V": 4.74, "PBE0-D3(BJ)": 4.52, "r²SCAN-D4": 4.64, "B2GP-PLYP-D3(BJ)": 5.25}, "agreement": "They agree on its sign, and span 0.73 eV (15% of ωB97M-V's).", "of_which_eV": {"zero-point": -0.11, "spin–orbit": 0.01}}, {"dissociative ionisation": "e⁻ + Mo(NtBu)(OH)2 → Mo(OH)2⁺ + NtBu + 2 e⁻", "eV": {"ωB97M-V": 11.8, "PBE0-D3(BJ)": 11.6, "r²SCAN-D4": 11.66, "B2GP-PLYP-D3(BJ)": 12.21}, "agreement": "They agree on its sign, and span 0.61 eV (5% of ωB97M-V's).", "of_which_eV": {"zero-point": -0.08, "spin–orbit": 0.01}, "dissociation_energy_of_Mo(NtBu)(OH)2⁺_into_these_in_ωB97M-V_eV": 5.0}, {"dissociative ionisation": "e⁻ + Mo(NtBu)(OH)2 → Mo(OH)2 + NtBu⁺ (rearranged) + 2 e⁻", "eV": {"ωB97M-V": 10.74, "PBE0-D3(BJ)": 10.45, "r²SCAN-D4": 10.54, "B2GP-PLYP-D3(BJ)": 11.25}, "agreement": "They agree on its sign, and span 0.80 eV (7% of ωB97M-V's).", "of_which_eV": {"zero-point": -0.11, "spin–orbit": 0.01}, "dissociation_energy_of_Mo(NtBu)(OH)2⁺_into_these_in_ωB97M-V_eV": 3.95}, {"dissociative attachment": "e⁻ + Mo(NtBu)(OH)2 → Mo(OH)2⁻ + NtBu", "eV": {"ωB97M-V": 3.9, "PBE0-D3(BJ)": 3.94, "r²SCAN-D4": 4.12, "B2GP-PLYP-D3(BJ)": 4.52}, "agreement": "They agree on its sign, and span 0.62 eV (16% of ωB97M-V's).", "of_which_eV": {"zero-point": -0.13, "spin–orbit": 0.01}, "dissociation_energy_of_Mo(NtBu)(OH)2⁻_into_these_in_ωB97M-V_eV": 4.83}, {"dissociative attachment": "e⁻ + Mo(NtBu)(OH)2 → Mo(OH)2 + NtBu⁻", "eV": {"ωB97M-V": 4.46, "PBE0-D3(BJ)": 4.32, "r²SCAN-D4": 4.36, "B2GP-PLYP-D3(BJ)": 5.0}, "agreement": "They agree on its sign, and span 0.68 eV (15% of ωB97M-V's).", "of_which_eV": {"zero-point": -0.19, "spin–orbit": 0.01}, "dissociation_energy_of_Mo(NtBu)(OH)2⁻_into_these_in_ωB97M-V_eV": 5.39}, {"ion pair": "e⁻ + Mo(NtBu)(OH)2 → Mo(OH)2⁻ + NtBu⁺ (rearranged) + e⁻", "eV": {"ωB97M-V": 9.91, "PBE0-D3(BJ)": 9.86, "r²SCAN-D4": 10.02, "B2GP-PLYP-D3(BJ)": 10.53}, "agreement": "They agree on its sign, and span 0.67 eV (7% of ωB97M-V's).", "of_which_eV": {"zero-point": -0.13, "spin–orbit": 0.01}}]}, {"parts": [{"species": "Mo(NtBu)(OH)", "name": "(tert-butylimido)(hydroxo)molybdenum", "spins": {"Mo(NtBu)(OH)": "quartet", "Mo(NtBu)(OH)⁺": "triplet", "Mo(NtBu)(OH)⁻": "triplet"}, "in_ωB97M-V_eV": {"adiabatic ionisation energy": 6.98, "adiabatic electron affinity": 0.97}}, {"species": "OH", "name": "hydroxyl radical", "spins": {"OH": "doublet", "OH⁺": "triplet", "OH⁻": "singlet"}, "in_ωB97M-V_eV": {"adiabatic ionisation energy": 12.98, "adiabatic electron affinity": 1.7}}], "thresholds": [{"bond dissociation energy at 0 K": "Mo(NtBu)(OH)2 → Mo(NtBu)(OH) + OH", "eV": {"ωB97M-V": 4.27, "PBE0-D3(BJ)": 3.98, "r²SCAN-D4": 4.1, "B2GP-PLYP-D3(BJ)": 4.38}, "agreement": "They agree on its sign, and span 0.40 eV (9% of ωB97M-V's).", "of_which_eV": {"zero-point": -0.13, "spin–orbit": 0.01}}, {"dissociative ionisation": "e⁻ + Mo(NtBu)(OH)2 → Mo(NtBu)(OH)⁺ + OH + 2 e⁻", "eV": {"ωB97M-V": 11.25, "PBE0-D3(BJ)": 10.96, "r²SCAN-D4": 11.02, "B2GP-PLYP-D3(BJ)": 11.36}, "agreement": "They agree on its sign, and span 0.40 eV (4% of ωB97M-V's).", "of_which_eV": {"zero-point": -0.12, "spin–orbit": 0.01}, "dissociation_energy_of_Mo(NtBu)(OH)2⁺_into_these_in_ωB97M-V_eV": 4.45}, {"dissociative ionisation": "e⁻ + Mo(NtBu)(OH)2 → Mo(NtBu)(OH) + OH⁺ + 2 e⁻", "eV": {"ωB97M-V": 17.24, "PBE0-D3(BJ)": 16.93, "r²SCAN-D4": 17.1, "B2GP-PLYP-D3(BJ)": 17.31}, "agreement": "They agree on its sign, and span 0.38 eV (2% of ωB97M-V's).", "of_which_eV": {"zero-point": -0.17, "spin–orbit": 0.01}, "dissociation_energy_of_Mo(NtBu)(OH)2⁺_into_these_in_ωB97M-V_eV": 10.45}, {"dissociative attachment": "e⁻ + Mo(NtBu)(OH)2 → Mo(NtBu)(OH)⁻ + OH", "eV": {"ωB97M-V": 3.3, "PBE0-D3(BJ)": 3.34, "r²SCAN-D4": 3.54, "B2GP-PLYP-D3(BJ)": 3.49}, "agreement": "They agree on its sign, and span 0.24 eV (7% of ωB97M-V's).", "of_which_eV": {"zero-point": -0.17, "spin–orbit": 0.01}, "dissociation_energy_of_Mo(NtBu)(OH)2⁻_into_these_in_ωB97M-V_eV": 4.22}, {"dissociative attachment": "e⁻ + Mo(NtBu)(OH)2 → Mo(NtBu)(OH) + OH⁻", "eV": {"ωB97M-V": 2.56, "PBE0-D3(BJ)": 2.4, "r²SCAN-D4": 2.49, "B2GP-PLYP-D3(BJ)": 2.64}, "agreement": "They agree on its sign, and span 0.24 eV (9% of ωB97M-V's).", "of_which_eV": {"zero-point": -0.13, "spin–orbit": 0.01}, "dissociation_energy_of_Mo(NtBu)(OH)2⁻_into_these_in_ωB97M-V_eV": 3.49}, {"ion pair": "e⁻ + Mo(NtBu)(OH)2 → Mo(NtBu)(OH)⁺ + OH⁻ + e⁻", "eV": {"ωB97M-V": 9.55, "PBE0-D3(BJ)": 9.38, "r²SCAN-D4": 9.41, "B2GP-PLYP-D3(BJ)": 9.63}, "agreement": "They agree on its sign, and span 0.25 eV (3% of ωB97M-V's).", "of_which_eV": {"zero-point": -0.12, "spin–orbit": 0.01}}]}], "notes": ["In ωB97M-V the lowest dissociative ionisation here is e⁻ + Mo(NtBu)(OH)2 → Mo(OH)2 + NtBu⁺ (rearranged) + 2 e⁻, at 10.74 eV. It's the lowest in the other methods too.", "Of the thresholds given, the lowest whose ion keeps its own bonds is e⁻ + Mo(NtBu)(OH)2 → Mo(NtBu)(OH)⁺ + OH + 2 e⁻, at 11.25 eV.", "In ωB97M-V the lowest dissociative attachment here is e⁻ + Mo(NtBu)(OH)2 → Mo(NtBu)(OH) + OH⁻, at 2.56 eV. It's the lowest in the other methods too."]}, "structures": [{"species": "Mo(NtBu)(OH)2", "spin": "singlet", "⟨S²⟩_in_ωB97M-V": 0.04, "spins_relaxed": ["singlet", "triplet"], "electronic_energies_of_other_low_spins_over_this_one_eV": {"triplet": {"ωB97M-V": 0.08, "PBE0-D3(BJ)": -0.09, "r²SCAN-D4": -0.03, "B2GP-PLYP-D3(BJ)": 0.2}}, "starts_relaxed": {"by the learned potential": 66, "by DFT": 5}, "in_ωB97X-D3(BJ)": {"parts": [{"part": "Mo", "count": 1, "Hirshfeld_charge_e": 0.56}, {"part": "NtBu", "count": 1, "distances_Å": {"Mo–N": 1.689}, "Hirshfeld_charge_e": -0.18}, {"part": "OH", "count": 2, "distances_Å": {"Mo–O": 1.871}, "Hirshfeld_charge_e": -0.19}], "angles_degrees": {"N–Mo–O": [116], "O–Mo–O": [127]}, "zero_point_energy_eV": 4.163, "atoms_Å": "Mo 0.000 0.000 0.000; C 1.275 -0.633 -3.630; C 0.003 -1.125 -2.929; C -0.021 -2.657 -2.858; C -1.250 -0.592 -3.634; N 0.003 -0.606 -1.577; H 1.318 -1.013 -4.663; H 1.295 0.467 -3.661; H 2.169 -0.980 -3.090; H 0.860 -3.028 -2.313; H -0.926 -3.002 -2.334; H -0.017 -3.091 -3.870; H -1.241 0.508 -3.655; H -2.158 -0.917 -3.103; H -1.294 -0.964 -4.670; O 0.628 1.749 0.218; H 0.974 2.441 -0.350; O -0.631 -1.152 1.332; H -0.976 -2.047 1.373"}}, {"species": "Mo(NtBu)(OH)2⁺", "spin": "doublet", "⟨S²⟩_in_ωB97M-V": 0.76, "starts_relaxed": {"by the learned potential": 34, "by DFT": 3}, "in_ωB97X-D3(BJ)": {"parts": [{"part": "Mo", "count": 1, "Hirshfeld_charge_e": 1.01, "Hirshfeld_spin": 0.98}, {"part": "NtBu", "count": 1, "distances_Å": {"Mo–N": 1.667}, "Hirshfeld_charge_e": 0.13, "Hirshfeld_spin": -0.03}, {"part": "OH", "count": 2, "distances_Å": {"Mo–O": 1.824}, "Hirshfeld_charge_e": -0.06, "Hirshfeld_spin": 0.02}], "angles_degrees": {"N–Mo–O": [111], "O–Mo–O": [124]}, "zero_point_energy_eV": 4.195, "atoms_Å": "Mo 0.000 0.000 0.000; C 1.734 -0.824 -3.319; C 0.462 -1.446 -2.733; C 0.655 -2.925 -2.380; C -0.751 -1.231 -3.647; N 0.167 -0.738 -1.485; H 1.979 -1.330 -4.265; H 1.589 0.246 -3.531; H 2.587 -0.947 -2.635; H 1.502 -3.060 -1.691; H -0.255 -3.344 -1.926; H 0.870 -3.489 -3.300; H -0.904 -0.163 -3.859; H -1.666 -1.644 -3.196; H -0.572 -1.750 -4.600; O 1.114 1.436 0.152; H 1.890 1.845 -0.255; O -0.255 -1.229 1.324; H -0.171 -2.173 1.515"}}, {"species": "Mo(NtBu)(OH)2⁻", "spin": "doublet", "⟨S²⟩_in_ωB97M-V": 0.76, "spins_relaxed": ["doublet", "quartet"], "starts_relaxed": {"by the learned potential": 68, "by DFT": 6}, "in_ωB97X-D3(BJ)": {"parts": [{"part": "Mo", "count": 1, "Hirshfeld_charge_e": 0.23, "Hirshfeld_spin": 0.96}, {"part": "NtBu", "count": 1, "distances_Å": {"Mo–N": 1.732}, "Hirshfeld_charge_e": -0.51, "Hirshfeld_spin": -0.05}, {"part": "OH", "count": 2, "distances_Å": {"Mo–O": 1.96}, "Hirshfeld_charge_e": -0.36, "Hirshfeld_spin": 0.04}], "angles_degrees": {"N–Mo–O": [121], "O–Mo–O": [118]}, "zero_point_energy_eV": 4.107, "atoms_Å": "Mo 0.000 0.000 0.000; C 1.365 -0.795 -3.617; C 0.095 -1.276 -2.893; C 0.119 -2.809 -2.768; C -1.150 -0.836 -3.680; N 0.041 -0.693 -1.587; H 1.449 -1.229 -4.630; H 1.353 0.304 -3.698; H 2.254 -1.079 -3.031; H 0.991 -3.117 -2.169; H -0.787 -3.153 -2.243; H 0.169 -3.300 -3.757; H -1.179 0.262 -3.750; H -2.060 -1.162 -3.151; H -1.154 -1.262 -4.700; O 0.858 1.722 0.376; H 1.803 1.594 0.534; O -0.941 -0.889 1.472; H -0.370 -1.559 1.873"}}], "notes_on_the_results": {"doubts": ["The methods disagree on the spin of Mo(NtBu)(OH)2: the triplet is lower in PBE0-D3(BJ) and r²SCAN-D4, by up to 0.09 eV. The relaxed Mo(NtBu)(OH)2 is taken as the singlet in every method.", "In the reference determinant of B2GP-PLYP-D3(BJ), Mo(OH)2⁻ is a mixture of spins (⟨S²⟩ is 4.06, against 3.75 for a pure quartet), which makes B2GP-PLYP-D3(BJ) less sure.", "In the reference determinant of B2GP-PLYP-D3(BJ), Mo(NtBu)(OH)⁺ is a mixture of spins (⟨S²⟩ is 2.24, against 2.00 for a pure triplet), which makes B2GP-PLYP-D3(BJ) less sure.", "In the reference determinant of B2GP-PLYP-D3(BJ), Mo(NtBu)(OH)⁻ is a mixture of spins (⟨S²⟩ is 2.21, against 2.00 for a pure triplet), which makes B2GP-PLYP-D3(BJ) less sure.", "In the reference determinant of B2GP-PLYP-D3(BJ), Mo(NtBu)(OH)2 at the anion's structure is a mixture of spins (⟨S²⟩ is 2.20, against 2.00 for a pure triplet), which makes B2GP-PLYP-D3(BJ) less sure."]}, "run_times": ["search over shapes, conformers and spins, with the learned potential OrbMol-v2, 4 runs (5 to 19 atoms): 24 to 128 s each on 4 vCPUs (AMD EPYC, Intel Xeon).", "ωB97X-D3(BJ) relaxations of a neutral species, with its vibrations, and its single points in four functionals and with spin–orbit coupling, and its ions at that structure, its Hartree–Fock orbitals and its dipole in small fields, in PySCF, 2 runs (17 to 19 atoms): 1,915 to 2,796 s each on 8 vCPUs (AMD EPYC, Intel Xeon).", "search over the ions' shapes, conformers and spins, with the learned potential OrbMol-v2, 4 runs (5 to 19 atoms): 52 to 213 s each on 4 vCPUs (AMD EPYC).", "ωB97X-D3(BJ) relaxations of a cation, with its vibrations, and its single points in four functionals and with spin–orbit coupling, in PySCF, 2 runs (17 to 19 atoms): 1,810 to 1,858 s each on 8 vCPUs (AMD EPYC).", "ωB97X-D3(BJ) relaxations of an anion, with its vibrations, and its single points in four functionals and with spin–orbit coupling, in PySCF, 2 runs (17 to 19 atoms): 2,060 to 2,875 s each on 8 vCPUs (AMD EPYC, Intel Xeon).", "ωB97X-D3(BJ) relaxations of a neutral species, with its vibrations, and its single points in four functionals and with spin–orbit coupling, and its ions at that structure, its Hartree–Fock orbitals and its dipole in small fields, in PySCF, 3 runs (2 to 14 atoms): 21 to 809 s each on 4 vCPUs (AMD EPYC).", "ωB97X-D3(BJ) relaxations of a cation, with its vibrations, and its single points in four functionals and with spin–orbit coupling, in PySCF, 3 runs (2 to 14 atoms): 16 to 588 s each on 4 vCPUs (AMD EPYC).", "ωB97X-D3(BJ) relaxations of an anion, with its vibrations, and its single points in four functionals and with spin–orbit coupling, in PySCF, 3 runs (2 to 14 atoms): 16 to 669 s each on 4 vCPUs (AMD EPYC).", "a repeat of two charges' ωB97M-V single points, for the orbital between them, in PySCF, 2 runs (19 atoms): 134 to 138 s each on 8 vCPUs (AMD EPYC, Intel Xeon)."]}